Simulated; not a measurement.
{"formula": "MoCrNiIr", "space_group": "Pmmm", "property": "relaxed structure and formation energy", "method": {"name": "r²SCAN", "program": "dft", "known_error": "On magnetic metals in our tests, it missed measured formation enthalpies by 0.08 eV per atom and volumes by 2% on average. Its competing phases and elements may have used any of our builds. Put on one zero, their energies agreed within 0.13 meV per atom in nine of ten, but about one magnetic run in fifty ended in another state."}, "notes": ["A learned potential took the relaxation's first steps, and DFT finished it. No distortion of lower symmetry was looked for, except any that an order of spins or orbitals brings, so the crystal may be unstable against one.", "The values with spin–orbit coupling rest on a further run, with no atom moved and the spins started along c. All the others leave it out.", "The hull is built from a list of measured and predicted phases of these elements, in the same method. Most of those were relaxed by a learned potential and then loosely by DFT, which in a few left the potential's cell as it was.", "In our tests the cohesive energies of 22 transition metals missed by 0.4 eV per atom on average, and a compound carries its elements' errors in proportion.", "The states at the Fermi level are averaged over about 0.1 eV.", "Our list of phases has no other structure of this formula, so none was compared.", "r²SCAN puts the magnetic metals Cr, Fe and Co too low in energy beside many of their compounds, so one that has been made can seem unstable, most of all where that element is among its competing phases. In our tests, the formation energies of CoSb, Co₂P, Zr₂Co, HfCo₂, FeGe, FeSi and Cr₃Si lay about 0.1 to 0.2 eV per atom above measured ones, but those of Pt's alloys with Cr or Fe (CrPt₃, FePt, FePt₃ and Fe₃Pt) lay about as far below.", "r²SCAN can give a metal moments that are too large, or that the real one lacks, and can choose the wrong order."], "structure": {"cell": {"a": 3.697, "b": 3.705, "c": 3.826}, "sites": [["Mo", "1a", 0, 0, 0], ["Cr", "1f", 0.5, 0.5, 0], ["Ni", "1d", 0.5, 0, 0.5], ["Ir", "1g", 0, 0.5, 0.5]], "relaxed_in": "r²SCAN", "before_relaxation": {"source": "a calculated one from the Alexandria database", "space_group": "Pmmm", "cell": {"a": 3.681, "b": 3.733, "c": 3.86}, "sites": [["Mo", "1a", 0, 0, 0], ["Cr", "1f", 0.5, 0.5, 0], ["Ni", "1d", 0.5, 0, 0.5], ["Ir", "1g", 0, 0.5, 0.5]]}}, "values": {"formation_energy_eV_per_atom": -0.094, "energy_above_hull_meV_per_atom": 79, "cohesive_energy_eV_per_atom": 5.32, "band_gap_eV": 0.0, "states_at_fermi_level_per_eV_per_atom": 0.5, "unenhanced_sommerfeld_coefficient_mJ_per_K2_per_mol_of_atoms": 1.18, "density_g_per_cm3": 12.64, "volume_Å3_per_atom": 13.1, "magnetic_order": "ferrimagnetic", "kind_of_order_is_decided_in_this_method": true, "net_moment_μB_per_formula_unit": 0.96, "formation_energy_with_spin_orbit_eV_per_atom": -0.096, "band_gap_with_spin_orbit_eV": 0.0, "states_at_fermi_level_with_spin_orbit_per_eV_per_atom": 0.51, "dimensions_of_bonding": 3, "is_polar": false, "nearest_neighbours_Å": {"Mo–Cr": 2.62, "Ni–Ir": 2.62}, "neighbours": {"Mo": "4 Cr at 2.62 Å, 4 Ni at 2.66 Å and 4 Ir at 2.66 Å [cuboctahedron]", "Cr": "4 Mo at 2.62 Å, 4 Ir at 2.66 Å and 4 Ni at 2.66 Å [cuboctahedron]", "Ni": "4 Ir at 2.62 Å, 4 Mo at 2.66 Å and 4 Cr at 2.66 Å [cuboctahedron]", "Ir": "4 Ni at 2.62 Å, 4 Cr at 2.66 Å and 4 Mo at 2.66 Å [cuboctahedron]"}, "shortest_distances_of_other_pairs_Å": {"Mo–Mo": 3.7, "Cr–Cr": 3.7, "Ni–Ni": 3.7, "Ir–Ir": 3.7}, "lowest_mixture_of_other_formulas": [{"formula": "MoIr", "space_group": "Pmma", "share_of_atoms": 0.333, "formation_energy_eV_per_atom": -0.34, "structure_is_from": "the Materials Project"}, {"formula": "MoNi3", "space_group": "Pmmn", "share_of_atoms": 0.333, "formation_energy_eV_per_atom": -0.054, "structure_is_from": "the Materials Project"}, {"formula": "CrIr", "space_group": "Pmma", "share_of_atoms": 0.167, "formation_energy_eV_per_atom": -0.249, "structure_is_by_analogy": true}, {"formula": "Cr", "share_of_atoms": 0.167}], "energy_above_that_mixture_meV_per_atom": 79}, "notes_on_the_results": {"notes": ["The formation energy is relative to bcc Mo, antiferromagnetic bcc Cr, ferromagnetic fcc Ni and fcc Ir."]}, "run_times": {"relaxation_and_ground_state": ["The learned potential PET-OMat, first guess at the structure, which DFT may not use (4 atoms): 9 s on 4 vCPUs (AMD EPYC).", "r²SCAN single point, 5 runs (4 atoms, spin-polarised): from 25 s (180 k-points) to 66 s (700 k-points, light settings) on 4 vCPUs (Intel Xeon), summing to 4.3 min.", "r²SCAN relaxation, 5 runs (spin-polarised): from 12 s (8 atoms, 392 k-points, 5 steps) to 37 s (4 atoms, 4,056 k-points, 5 steps) on 16 vCPUs, summing to 1.7 min.", "r²SCAN single point, 16 runs (light settings): from 11 s (4 atoms, 810 k-points) to 43 s (8 atoms, 448 k-points, spin-polarised) on 4 vCPUs (Intel Xeon), summing to 7.5 min.", "r²SCAN single point, 2 runs (spin-polarised): 17 s (8 atoms, 880 k-points) and 19 s (16 atoms, 224 k-points, light settings) on 16 vCPUs (Intel Xeon).", "r²SCAN single point with band energies (4 atoms, 4,056 k-points, bands at 629 k-points, spin-polarised): 22 s on 16 vCPUs (Intel Xeon).", "r²SCAN single point with density of states (4 atoms, 2,662 k-points, spin-polarised): 20 s on 16 vCPUs (Intel Xeon).", "r²SCAN+SOC single point with density of states (4 atoms, 2,662 k-points): 60 s on 16 vCPUs (Intel Xeon).", "Together these used 1.9 vCPU-hours."]}}